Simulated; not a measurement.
{"formula": "YAg3", "space_group": "Pm-3n", "property": "optical response and colour of a metal", "method": {"name": "r²SCAN", "program": "dft", "known_error": "In our tests on 21 metals, its reflectance near 633 nm missed the measured one by 4 percentage points in the median, but by 19 to 28 in copper, TiN and AuAl₂, and in an earlier test by 38 in VN."}, "notes": ["The spectrum is that of independent particles, without local fields or spin–orbit coupling. The free electrons' damping isn't calculated, but taken as 0.1 eV. The transitions between bands are smeared by 0.1 eV, and their lifetimes, which would smooth peaks and dips, are left out.", "A reflectance is a flat surface's at normal incidence, and the colour is that of its mirror reflection in daylight. They and ε are means over polarisations. The film is free-standing and has that mean ε, and the sunlight is AM1.5G. The sphere is far smaller than the wavelength, and a value for a range is a mean over photon energy.", "r²SCAN puts the filled d bands of Ag too high, so any transitions from them begin too low, in a true metal by some tenths of an eV.", "The lowest plasmon is taken as the first energy at which ε₁ rises through zero with an ε₂ under 2, or under 5 if that zero is sharp. The strongest peak of energy loss can lie far higher. Over 8 eV ε₁ often grazes zero, so the plasmon can be many eV wide, and another zero could have counted. Its energy hasn't been tested against measurement."], "values": {"unscreened_plasma_energy_of_free_electrons_eV": 2.49, "lowest_plasmon_eV": 10.49, "interband_onset_eV": 0.65, "reflectance_percent": {"450 nm": 58, "550 nm": 65, "633 nm": 64, "650 nm": 64}, "permittivity_at_633_nm": {"ε1": -5.7, "ε2": 31}, "interband_ε2": {"0.5 eV": 0.11, "0.75 eV": 2.6, "1 eV": 23, "1.25 eV": 41, "1.5 eV": 45, "2 eV": 30, "3 eV": 9.6, "5 eV": 4.5}, "plasmonic_quality_−ε1/ε2_at_633_nm": 0.18, "colour_CIELAB": {"L*": 84, "a*": 0, "b*": 6, "C*": 6}, "sunlight_absorbed_by_an_opaque_piece_percent": 41, "daylight_through_a_10_nm_film_percent": 20, "absorption_of_a_small_sphere_in_water_um2_per_um3": {"400 to 700 nm": 17, "700 to 1350 nm": 2.5}, "mean_interband_ε2_from_800_to_2500_nm": 23}, "structure": {"cell": {"a": 5.43}, "sites": [["Y", "2a", 0, 0, 0], ["Ag", "6c", 0.25, 0, 0.5]], "relaxed_in": "r²SCAN", "starting_structure": "a calculated one from the Alexandria database"}, "ground_state": {"method": "r²SCAN", "program": "dft", "energy_above_hull_meV_per_atom": 29, "magnetic_order": "none"}, "notes_on_the_results": {"notes": ["The mean ε₁ first rises through zero at 0.43 eV, but with an ε₂ of 7.4 that is too damped to count as a plasmon. The lowest zero that is sharp, or has little loss, is the plasmon at 10.49 eV.", "Up to 8 eV, the mean ε₂ of the transitions between bands has local peaks of 51 at 1.4 eV and 6.6 at 7.0 eV. It first reaches 1 at 0.65 eV. A clear window, in which it stays under 1 just above the plasmon, is looked for only where the plasmon lies under 5 eV.", "Between 0.5 and 5 eV, a small sphere of it in water absorbs with its most prominent peak at 4.48 eV, where its cross-section for each volume is 97 μm² per μm³ and ε is −2.1 + 4.5i. The sphere's plasmon needs ε₁ near −3.5 and a small ε₂.", "The remaining notes are on the crystal's structure and ground state.", "Another structure of this formula, one built by analogy with a form of YAu₃, in space group Pmmn, lies 17 meV per atom below the crystal."]}, "run_times": {"this_property": ["r²SCAN single point with independent-particle optics (8 atoms, 500 k-points, 127 bands, k·p interpolation between the k-points): 59 s on 4 vCPUs (Intel Xeon)."]}}